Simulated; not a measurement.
{"formula": "GeOF2", "space_group": "C2/m", "property": "relaxed structure and formation energy", "method": {"name": "r²SCAN+rVV10", "program": "dft", "known_error": "On crystals of molecules or chains in our tests, it missed measured formation enthalpies by 0.07 eV per atom and volumes by 3% on average; but in 131 F-rich crystals, r²SCAN+rVV10, mostly without a U, made every volume smaller than the measured one, by 6% on average. Its competing phases and elements may have used any of our builds. Put on one zero, their energies agreed within 0.13 meV per atom in nine of ten, but about one magnetic run in fifty ended in another state."}, "notes": ["The hull is built from a list of measured and predicted phases of these elements, in the same method. Most of those were relaxed by a learned potential and then loosely by DFT, which in a few left the potential's cell as it was.", "A label such as F1 counts that element's sites, in the structure's order.", "The formation energy is relative to diamond Ge, O₂ molecules and F₂ molecules.", "The gap of a halide in r²SCAN+rVV10 is typically 25 to 35% too narrow, by our tests."], "caution": "Some of these results are doubtful; see the notes after them.", "structure": {"cell": {"a": 10.483, "b": 2.987, "c": 7.749, "beta": 121.35}, "sites": [["Ge", "4i", 0.0106, 0, 0.2531], ["O", "4i", 0.4116, 0, 0.1849], ["F", "4i", 0.1315, 0, 0.5106], ["F", "4i", 0.131, 0, 0.1653]], "relaxed_in": "r²SCAN+rVV10", "before_relaxation": {"source": "a calculated one from the Open Quantum Materials Database", "space_group": "C2/m", "cell": {"a": 9.827, "b": 3.058, "c": 6.806, "beta": 111.81}, "sites": [["Ge", "4i", 0.0279, 0, 0.2631], ["O", "4i", 0.4387, 0, 0.2172], ["F", "4i", 0.1462, 0, 0.5287], ["F", "4i", 0.1468, 0, 0.1264]]}}, "values": {"formation_energy_eV_per_atom": -2.247, "energy_above_hull_meV_per_atom": 78, "cohesive_energy_eV_per_atom": 4.42, "band_gap_eV": 4.7, "gap_is_direct": false, "least_direct_gap_eV": 4.88, "density_g_per_cm3": 4.06, "volume_Å3_per_atom": 12.95, "magnetic_order": "none", "dimensions_of_bonding": 1, "is_polar": false, "nearest_neighbours_Å": {"Ge–F": 1.72, "Ge–O": 1.74}, "neighbours": {"Ge": "2 F at 1.72 Å and 2 O at 1.74 Å [GeF₂O₂ tetrahedron, angles 102 to 119°]", "O": "2 Ge at 1.74 Å (119° apart)", "F1": "1 Ge at 1.72 Å", "F2": "1 Ge at 1.72 Å"}, "shortest_distances_of_other_pairs_Å": {"Ge–Ge": 2.99}, "lowest_mixture_of_other_formulas": [{"formula": "GeF4", "space_group": "Cmce", "share_of_atoms": 0.625, "formation_energy_eV_per_atom": -2.577, "structure_is_from": "our own calculations"}, {"formula": "GeO2", "space_group": "P4_2/mnm", "share_of_atoms": 0.375, "formation_energy_eV_per_atom": -1.903, "structure_is_from": "the Materials Project"}], "energy_above_that_mixture_meV_per_atom": 78}, "notes_on_the_results": {"notes": ["DFT reaches this structure both by itself and after a learned potential has taken the relaxation's first steps. No distortion of lower symmetry was looked for, except any that an order of spins or orbitals brings, so the crystal may be unstable against one.", "The crystal's relaxation moved far from the starting structure.", "Through its 2 O and 2 F, Ge shares corners with 2 Ge (Ge–O–Ge 119°).", "The strongest bonds, judged by their lengths, form chains, and the shortest contact between those is F–F at 2.61 Å.", "Another structure of this formula, one from our own calculations in space group P2_1/c, whose strongest bonds, judged by their lengths, form layers, lies 68 meV per atom below the crystal. That structure has a formation energy of −2.315 eV per atom and 10.6 Å³ per atom, and is listed with 16 atoms in its primitive cell. On its own mesh of k-points, that structure's gap is 4.0 eV in r²SCAN+rVV10.", "The GeF₄ in the mixture lies 25 meV per atom below a measured form, which is in space group I-43m (COD 1530188).", "No moments survive from a start with parallel spins.", "The band gap is indirect, from the zone-boundary point k = (0.5, 0.5, 0) to Γ. The least direct gap lies at Γ. Here k is in the reciprocal axes of the conventional cell."]}, "run_times": {"relaxation_and_ground_state": ["The learned potential PET-MAD, first guess at the structure, which DFT may not use (8 atoms): 17 s on 4 vCPUs (AMD EPYC).", "r²SCAN+rVV10 single point, 2 runs (8 atoms, 108 k-points, spin-polarised): 9 to 10 s each on 4 vCPUs (AMD EPYC).", "r²SCAN+rVV10 relaxation, 2 runs (8 atoms): 8 s (400 k-points, 2 steps) and 14 s (108 k-points, 10 steps) on 16 vCPUs (AMD EPYC).", "r²SCAN+rVV10 relaxation, 2 runs (8 atoms, 81 k-points, 7 steps): 11 to 13 s each on 4 vCPUs (AMD EPYC).", "r²SCAN+rVV10 single point with band energies (8 atoms, 108 k-points, bands at 178 k-points): 6 s on 16 vCPUs (AMD EPYC).", "r²SCAN+rVV10 single point with band energies (8 atoms, 108 k-points, bands at 27 k-points): 8 s on 4 vCPUs (AMD EPYC).", "Together these used 12 vCPU-minutes."]}}